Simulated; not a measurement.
{"formula": "Y2CoIrGa4", "space_group": "Amm2", "property": "magnetic ground state among collinear orders", "method": {"name": "r²SCAN", "program": "dft", "known_error": "On metals of V to Ni other than oxides and halides in our tests, it told rightly whether a magnet has a net moment or is an antiferromagnet in 82 of 96, made strong magnets' net moments 14% too large on average, and gave moments to 13 of 22 that have no magnetic order. Its competing phases and elements may have used any of our builds. Put on one zero, their energies agreed within 0.13 meV per atom in nine of ten, but about one magnetic run in fifty ended in another state."}, "notes": ["The moments are spins alone, and a site's is that within a sphere whose radius is about 0.4 of its atom's shortest bond.", "The values with spin–orbit coupling rest on a further run, with no atom moved and the spins started along c. All the others leave it out.", "r²SCAN puts the magnetic metals Cr, Fe and Co too low in energy beside many of their compounds, so one that has been made can seem unstable, most of all where that element is among its competing phases.", "Plain r²SCAN's moments in the antiferromagnetic metals that we tested were about right where the measured ones are large, but 1 to 2 μB too high where those are about 2 μB or less. Plain r²SCAN also gives moments, small or large, to many metals that have no magnetic order."], "caution": "Some of these results are doubtful; see the notes after them.", "values": {"magnetic_order": "antiferromagnetic", "kind_of_order_is_decided_in_this_method": true, "net_moment_μB_per_formula_unit": 0.0, "site_moments_μB": {"Co": [1.12, -1.12]}, "with_spin_orbit": {"sizes_of_spin_moments_μB": {"Co": 1.09}}, "without_it_on_the_same_k_points": {"sizes_of_spin_moments_μB": {"Co": 1.11}}, "list_of_orders": [{"order": "spins opposed in none of the Co–Co pairs at 4.15 Å, all at 5.49 Å and none at 6.75 Å (0.9 μB on Co)", "energy_meV_per_magnetic_atom": -12.9}, {"order": "the ground state's order (spins opposed in all of the Co–Co pairs at 4.15 Å, half at 5.49 Å and all at 6.75 Å)", "energy_meV_per_magnetic_atom": -7.0}, {"order": "parallel spins (0.7 μB on Co)", "energy_meV_per_magnetic_atom": 0}, {"order": "spins opposed in all of the Co–Co pairs at 4.15 Å, half at 5.49 Å and none at 6.75 Å (0.7 μB on Co)", "energy_meV_per_magnetic_atom": 1.7}]}, "structure": {"cell": {"a": 6.716, "b": 4.174, "c": 10.171}, "sites": [["Y", "2a", 0, 0, 0], ["Y", "2b", 0.5, 0, 0.1504], ["Co", "2a", 0, 0, 0.2854], ["Ir", "2b", 0.5, 0, 0.8679], ["Ga", "4c", 0.188, 0, 0.7172], ["Ga", "4c", 0.2975, 0, 0.4298]], "relaxed_in": "r²SCAN", "starting_structure": "a calculated one from the Open Quantum Materials Database"}, "ground_state": {"method": "r²SCAN", "program": "dft", "energy_above_hull_meV_per_atom": 54}, "notes_on_the_results": {"notes": ["By their coarse meshes of k-points, the list's energies can be several meV off.", "Spins are opposed in all of the Co–Co pairs at 4.17 Å and in half at 5.50 Å. The spins form alternating (111) layers, 3.3 Å apart.", "This is the lowest state found from seven collinear starts. The list's distances and energies, per Co, are from rougher runs with fewer k-points, on the structure relaxed from parallel spins. With the two compared states relaxed and with the full k-points, this state lies 18.2 meV per Co below parallel spins. The order that is lowest in the list ends 3.3 meV per Co above this one. The list leaves out further states, from +1.7 up.", "This order ends lower than in the list, after a relaxation that shifts atoms by up to 0.06 Å."]}}